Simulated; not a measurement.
{"formula": "Tl2PbNpF8", "space_group": "I-4m2", "property": "refractive index and optical absorption", "method": {"name": "r²SCAN by independent particles, moved to HSE06's gap, without excitons, local fields, phonons or spin–orbit coupling", "program": "dft", "known_error": "We have no test on magnets, and in our tests on 54 other crystals with direct gaps over 1.2 eV, it missed the refractive index measured below the gap by 3% on average."}, "notes": ["Spin–orbit coupling, which is left out, splits a partly filled f shell, and may change the gap and this spectrum markedly.", "The onsets share the error of HSE06's gap. We have no test on such magnets, and in our tests on four magnetic dioxides of actinides HSE06 missed the measured gap by 0.3 eV on average.", "The remaining notes are on the crystal's structure and ground state.", "A partly filled 5f shell has several states in r²SCAN, and a calculation can end in one that is up to 0.1 eV per atom above the lowest, with another gap and another ranking of the magnetic orders.", "The ground state's moments on neptunium are the spins alone, without the orbital moments that spin–orbit coupling brings. The real moments on neptunium, and their order, may be quite different, or they may vanish.", "r²SCAN puts the filled 5f levels of neptunium too high and the empty ones too low, so the real gap may be much wider than r²SCAN's, as it was by 1.5 to 2 eV in our tests of three dioxides.", "With spin–orbit coupling a gap in r²SCAN is usually too narrow, so it needn't be nearer the real one than the gap without.", "r²SCAN can choose the wrong magnetic order, or give one to a crystal that really has none."], "caution": "The crystal's structure or ground state is in some doubt; see the notes after the results.", "structure": {"cell": {"a": 6.164, "c": 11.377}, "sites": [["Tl", "2a", 0, 0, 0], ["Tl", "2c", 0, 0.5, 0.25], ["Pb", "2b", 0, 0, 0.5], ["Np", "2d", 0, 0.5, 0.75], ["F", "16j", 0.2032, 0.2748, 0.6337]], "relaxed_in": "r²SCAN", "starting_structure": "a calculated one from the Alexandria database"}, "values": {"refractive_index_at_long_wavelengths": 1.73, "electronic_permittivity": 3.0, "refractive_index_at_589_nm": 1.76, "birefringence_at_long_wavelengths": 0.0, "birefringence_at_589_nm": 0.0, "abbe_number": 39, "onset_of_direct_absorption_at_1_per_μm_eV": 3.56, "onset_above_band_gap_eV": 0.11, "onset_of_direct_absorption_at_10_per_μm_eV": 6.55, "direct_absorption_at_589_nm_per_μm": 0, "efficiency_of_an_ideal_solar_cell_0.5_μm_thick_by_direct_absorption_percent": 0.6}, "ground_state": {"method": "r²SCAN", "program": "dft", "energy_above_hull_meV_per_atom": 20, "magnetic_order": "ferromagnetic", "kind_of_order_is_decided_in_this_method": false}, "notes_on_the_results": {"notes": ["Every transition is moved up by 1.88 eV, which makes the least direct gap 3.46 eV, as in HSE06. That is also its band gap.", "The transition across r²SCAN's least direct gap, at Γ, is forbidden or nearly so: its Kane energy 2|p|²/m is under 0.01 eV. No transition at that point up to 3.0 eV higher has a mean Kane energy of 1 eV.", "Up to 10 eV, the mean ε₂, smoothed by 0.1 eV, has peaks of 0.27 at 4.6 eV, 0.45 at 5.8 eV and 3.4 at 8.1 eV.", "The shift exceeds the gap that it corrects, so the strength of the absorption near the edge is uncertain. Where that absorption is strong, the index is uncertain too, even at long wavelengths. In a magnet one shift for all transitions is crude, and those within an ion's own shell, which colour many such crystals, are missing. With Tl, Pb and Np, spin–orbit coupling could lower the edge by anything from almost nothing to about 1.2 eV, and no value from this spectrum is corrected for that. If p, d or f levels of Tl, Pb and Np form a band edge, spin–orbit coupling mixes them, which can brighten a weak or forbidden transition, though not one that parity forbids. r²SCAN misplaces the f levels of Np, so the transitions from or to them are unreliable.", "The remaining notes are on the crystal's structure and ground state.", "The magnetic order is undecided, since the lowest states are too close to rank with confidence.", "The gap depends on the order: in r²SCAN and on the same k-points, another state, with opposed spins and no net moment, has a gap that is 0.11 eV wider."]}, "run_times": {"this_property": ["HSE06 single point with band energies, 2 runs (12 atoms, 32 k-points, bands at 2 k-points, spin-polarised): 44 to 59 s each on 16 vCPUs.", "PBEsol+U single point, 2 runs (12 atoms, 16 k-points, spin-polarised): 9 to 12 s each on 4 vCPUs (Intel Xeon).", "PBEsol+U search for the lowest filling of the orbitals (12 atoms, 16 k-points, spin-polarised, light settings): 51 s on 4 vCPUs (Intel Xeon).", "r²SCAN single point with independent-particle optics, 2 runs (12 atoms, 200 k-points, spin-polarised): 71 s (1 k-point for the optics, 31 empty bands) and 8.9 min (56 empty bands, k·p interpolation between the k-points) on 4 vCPUs (Intel Xeon).", "Together these used 73 vCPU-minutes."]}}